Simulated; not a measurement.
{"formula": "YPd9Ga2", "space_group": "P4/mmm", "property": "plasma frequency and Fermi velocity", "method": {"name": "r²SCAN", "program": "The DFT code and BoltzTraP2 26.3.1", "known_error": "In our tests on 28 metals, its plasma frequencies missed the measured ones by 13% in the median and were mostly too high, most of all in the magnets Fe and FeSn, at 1.7 and 2.6 times the measured."}, "notes": ["BoltzTraP2 interpolated the bands from 1734 irreducible k-points. The sums over the Fermi surface are at 300 K, without spin–orbit coupling. The plasma frequency is Drude's, unscreened. All electrons are taken to have one mean free path λ, which isn't calculated. Correlations that make electrons heavier are left out."], "structure": {"cell": {"a": 4.017, "c": 11.541}, "sites": [["Y", "1a", 0, 0, 0], ["Pd", "1c", 0.5, 0.5, 0], ["Pd", "2e", 0, 0.5, 0.5], ["Pd", "2h", 0.5, 0.5, 0.3398], ["Pd", "4i", 0, 0.5, 0.1827], ["Ga", "2g", 0, 0, 0.3427]], "relaxed_in": "r²SCAN", "starting_structure": "a calculated one from the Alexandria database"}, "values": {"plasma_frequency_eV": 3.47, "rms_fermi_velocity_1e5_m_per_s": 3.27, "resistivity_times_mean_free_path_1e-16_ohm_m2": 16.0, "lowest_plasma_frequency_eV": 3.0, "highest_plasma_frequency_eV": 3.68, "resistivity_times_mean_free_path_along_best_axis_1e-16_ohm_m2": 14.6, "resistivity_times_mean_free_path_along_worst_axis_1e-16_ohm_m2": 19.7}, "ground_state": {"method": "r²SCAN", "program": "dft", "energy_above_hull_meV_per_atom": 41, "magnetic_order": "none"}, "notes_on_the_results": {"notes": ["The plasma frequency is 3.68 eV in the ab plane and 3.00 along c, with a root mean square of 3.47. On their own k-mesh, these sums have 0.67 states per eV and atom at the Fermi level.", "The resistivity times λ is 14.6 × 10⁻¹⁶ Ω m² in the ab plane and 19.7 along c, with a harmonic mean of 16.0."]}, "run_times": {"this_property": ["r²SCAN single point with band energies (12 atoms, 256 k-points, bands at 50 k-points): 41 s on 4 vCPUs (Intel Xeon).", "r²SCAN single point with band energies, 10 runs (12 atoms, 256 k-points): from 12 s (bands at 288 k-points) to 46 s (bands at 693 k-points) on 16 vCPUs, summing to 5.0 min.", "BoltzTraP2, band interpolation and Boltzmann transport, 5 runs (12 atoms, 9 bands): from 4 s (50 irreducible k-points) to 30 s (1,734 irreducible k-points) on 4 vCPUs (AMD EPYC), summing to 56 s.", "Together these used 87 vCPU-minutes."]}}